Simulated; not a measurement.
{"formula": "CaPt4Si2", "space_group": "P4_2/mnm", "property": "Bader charges", "method": {"name": "r²SCAN, with Bader's analysis of the density", "program": "our DFT code", "known_error": "In our tests on over 100 crystals, our DFT code's and VASP's mean charges of an element differed by 0.01 e in the median, and by about 0.3 e at most, in perchlorates, where our DFT code's match a calculation with all the electrons."}, "notes": ["A Bader charge is not an oxidation state: in a salt it's usually smaller, and in an alloy it also counts how the atoms share the space.", "Our own script averages the atoms' charges, and gives any maximum of the density on a bond between two like atoms of a non-metal or metalloid to those atoms.", "Electrons between the atoms, as in an electride, count as an atom's unless the density has a maximum there.", "The values leave out spin–orbit coupling."], "values": {"mean_charges_e": {"Ca": 1.43, "Pt": -0.9, "Si": 1.09}, "mean_basin_volumes_Å3": {"Ca": 12.3, "Pt": 20.2, "Si": 10.8}}, "structure": {"cell": {"a": 7.788, "c": 3.782}, "sites": [["Ca", "2a", 0, 0, 0], ["Pt", "8i", 0.18, 0.572, 0], ["Si", "4f", 0.2696, 0.2696, 0]], "relaxed_in": "r²SCAN", "starting_structure": "a calculated one from the Open Quantum Materials Database"}, "ground_state": {"method": "r²SCAN", "program": "our DFT code", "energy_above_hull_meV_per_atom": 50, "magnetic_order": "none"}, "run_times": {"this_property": ["Our DFT code, r²SCAN single point with Bader charges (14 atoms, 400 k-points): 52 s on 4 vCPUs (AMD EPYC)."]}}